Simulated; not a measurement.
{"step": "SiBrN(CH3)2* → SiN(CH3)2* + Br*", "face": "TaSi₂(10-12)", "about": "Part of a network of reactions for the thermal atomic layer deposition of TaSi2 on itself. The slab was cut from the crystal at rev-vdW-DF2's lattice (a = 4.800, c = 6.586 Å), and is 7.6 Å thick, with its lowest 52% of atoms held and Si outermost. In rev-vdW-DF2 it had the lowest surface energy of 24 endings of 6 low-index faces that aren't polar, each in its smallest cell, at chemical potentials midway between those of the film's equilibria with its two neighbouring solids. In rev-vdW-DF2's tests of this slab with Cl, CO and an adatom, a finer k-mesh than the energies' moved an energy of adsorption by up to 0.009 eV (0.6%), a wider cell (where the site was the same) by 0.01 eV (0.7%), and more held layers by 0.06 eV (3.8%), where the percentages are of those energies' mean size.", "method": "Plane-wave PAW DFT in our DFT code. rev-vdW-DF2 made the structures and vibrations, from starts that learned potentials proposed, and r²SCAN+rVV10, optB88-vdW and RPBE are single points on those structures. optB88-vdW is close kin to rev-vdW-DF2, so their agreement shows little, and RPBE has no dispersion, so it binds large fragments too weakly. A star marks what is adsorbed. Each fragment is alone in its cell on a clean face, where a film that grows is crowded and rough. Energies are electronic, with no zero-point energy unless they say so. The slab is Ta27Si60, with its lowest 45 atoms held, in a cell of 1.53 nm² by 25 Å, with a dipole correction. Its k-mesh is 2×2 shifted for structures and 3×3 shifted for energies, which are extrapolated from a Gaussian smearing of 0.2 eV. Each energy had a search for lower electronic states. rev-vdW-DF2's also tested for a magnet, and the other methods have spin only where it found one. Wavenumbers are with the slab held still, so by the reduced mass the stretch of a bond to one of its atoms is too low, by up to about half where that atom is much the lighter. Reactants and products are each at their lowest found, and apart, from runs that aren't among those timed here. Atoms count as bonded within 1.22 times the sum of their covalent radii plus 0.1 Å, and hollows of different stacking aren't told apart.", "search": "The learned potential PET-MAD began 18 scans and 40 guesses with the bonds half made, and refined the lowest, which it also tried at 24 other places. Another learned potential climbed from 32 copies of the lowest tops. DFT tried 4 of the lowest paths, and a lower one may exist. Moves between sites and conformers are taken to be faster than the step. One calculator jumped between all these structures, which is the likely cause of any warning on its trajectory's energy.", "known_errors": ["Against 15 barriers of small molecules on Ru, Rh, Ir and NiAl, derived from measurements (three are those of functionals that match molecular beams, one of them RPBE), the mean absolute error was 0.41 eV (46% of the mean size) in rev-vdW-DF2, 0.50 (55%) in r²SCAN+rVV10, 0.35 (39%) in optB88-vdW and 0.16 (18%) in RPBE. On average rev-vdW-DF2 put the 7 from the gas 0.56 eV (77%) too low, the 5 splittings on the surface 0.29 eV (31%) too low and the 3 recombinations 0.28 eV (22%) too high. In rev-vdW-DF2, 29 differences between them of over 0.2 eV (0.87 on average) were 58% off, and 86% had the right sign. So rev-vdW-DF2 missed our pass mark (0.2 eV and 25%, with differences under 50% off and 85% right in sign). RPBE met it. Trends between faces are barely tested. No measured case had a halogen, a precursor or a large ligand, or was on Mo or a silicide.", "A random 162 steps were searched again on PET-MAD alone, about three times as hard and from another seed. In rev-vdW-DF2 its top was over 0.1 eV lower (about 14% of a typical barrier) in 24, and that much higher in 11. Only 10 of the lower ones were converged saddles that lead to the products, and those were at most 0.5 eV lower.", "As a test of the program alone, VASP made r²SCAN+rVV10 single points on the same structures for 1099 steps of smaller fragments without spin. Its barriers differed from our DFT code's by a mean 0.004 eV (0.6% of their mean size), and by at most 0.03."], "outcome": "The top is a saddle that was converged on DFT's forces, with a negative curvature along its mode. DFT relaxations from its two sides gave the structures before and after it. Those could stop at 0.05 eV/Å, so either may be a shelf and no true minimum.", "top_above_the_reactants_eV": {"rev-vdW-DF2": 0.6, "r²SCAN+rVV10": 0.73, "optB88-vdW": 0.58, "RPBE": 0.46, "range": "0.27 eV, 46% of their mean size (0.15 eV without RPBE)"}, "reaction_energy_eV": {"rev-vdW-DF2": -0.17, "r²SCAN+rVV10": -0.25, "optB88-vdW": -0.15, "RPBE": -0.37, "range": "0.22 eV, 94% of their mean size (0.10 eV without RPBE)", "signs": "agree"}, "rates": {"about": "By transition-state theory, at kT/h over the highest in free energy of the top and the two sides, with no tunnelling, diffusion or count of equivalent paths. Where two fragments meet, a constant is per site, and is to be multiplied by both coverages. The adsorbate's atoms vibrate harmonically on a rigid slab, with imaginary modes and those under 50 cm⁻¹ raised to that, which understates the entropy of what is loosely bound.", "°C": [200, 300, 400], "forward": {"rev-vdW-DF2_zero_point_change_to_the_top_eV": -0.04, "rev-vdW-DF2_prefactor_over_the_top_at_300_°C_per_s": "1.4e+13", "log10_rate_constant_per_s": {"rev-vdW-DF2": [7.1, 8.2, 9.0], "r²SCAN+rVV10": [5.7, 7.1, 8.0], "optB88-vdW": [7.3, 8.3, 9.1], "RPBE": [8.5, 9.4, 10.0], "range": [2.8, 2.3, 2.0], "range_without_RPBE": [1.6, 1.2, 1.1]}}, "backward": {"rev-vdW-DF2_zero_point_change_to_the_top_eV": 0.0, "rev-vdW-DF2_prefactor_over_the_top_at_300_°C_per_s": "8.2e+11", "log10_rate_constant_per_s": {"rev-vdW-DF2": [3.8, 5.2, 6.2], "r²SCAN+rVV10": [1.6, 3.4, 4.6], "optB88-vdW": [4.2, 5.5, 6.5], "RPBE": [3.1, 4.6, 5.7], "range": [2.6, 2.1, 1.9], "range_without_RPBE": [2.6, 2.1, 1.9]}}}, "in_rev-vdW-DF2": {"apart": {"SiBrN(CH3)2*": "N to 1 Si; Si to 1 Si and 2 Ta", "Br*": "Br to 1 Si and 1 Ta", "SiN(CH3)2*": "Si to 3 Si and 2 Ta"}, "along_the_path": {"before": {"eV_against_the_top_on_the_structures_mesh": -0.6, "parting_Si10–Br11_Å": 2.31, "bonded": "N to 1 Si; Si to 1 Si and 2 Ta"}, "top": {"eV_against_the_top_on_the_structures_mesh": 0.0, "parting_Si10–Br11_Å": 2.72, "bonded": "Si to 1 Si and 2 Ta; Br to 1 Si"}, "after": {"eV_against_the_top_on_the_structures_mesh": -0.59, "parting_Si10–Br11_Å": 4.28, "bonded": "Si to 3 Si and 2 Ta; Br to 1 Si and 1 Ta"}}, "at_the_top": {"bonds_to_the_slab_Å": {"Si10–Si(s)": [2.47], "Si10–Ta(s)": [2.53, 2.63], "Br11–Si(s)": [2.53]}, "own_bonds_Å": {"C1–N5": 1.46, "N5–C6": 1.46, "N5–Si10": 1.76, "Si10–Br11": 2.72}, "bader_charge_e": -0.52, "bader_charges_e": {"C1": 0.33, "N5": -1.38, "C6": 0.32, "Si10": 0.65, "Br11": -0.55}, "work_function_eV": {"clean": 4.94, "with_it": 4.52}, "d_band_centre_of_the_bonded_atoms_when_clean_eV": 0.59, "largest_move_of_a_slab_atom_Å": 0.09, "wavenumbers_cm-1": "53i 47 77 90 105 117 140 187 196 200 267 311 332 393 624 941 1028 1062 1113 1142 1233 1382 1405 1417 1429 1432 1450 2894 2900 2954 2959 3004 3016", "structure_Å": "C1 0.00 0.00 2.73; H2 0.21 0.72 3.54; H3 -0.75 0.44 2.06; H4 -0.42 -0.91 3.18; N5 1.22 -0.33 2.00; C6 2.21 -1.01 2.82; H7 3.08 -1.28 2.22; H8 2.53 -0.37 3.66; H9 1.77 -1.93 3.24; Si10 1.73 0.58 0.58; Br11 3.16 2.43 1.97; Ta(s) 0.16 0.88 -1.52; Ta(s) 3.24 -0.34 -1.24; Si(s) 0.81 -1.51 -0.37; Si(s) 4.06 2.18 -0.38"}}, "run_times": ["a search for a fragment's poses with the learned potential PET-MAD (98 atoms): 263 s on 16 vCPUs (AMD EPYC).", "a search for a step's saddles with the learned potential PET-MAD (98 atoms): 1,597 s on 16 vCPUs (AMD EPYC).", "rev-vdW-DF2 search for a saddle and its ends in our DFT code, with the learned potential PET-MAD choosing the steps, 2 runs (98 atoms): 557 to 888 s each on 16 vCPUs (AMD EPYC).", "rev-vdW-DF2 relaxation of a slab in our DFT code (87 atoms): 36 s on 16 vCPUs (AMD EPYC).", "rev-vdW-DF2 single point on a slab in our DFT code, with a search for lower electronic states, 3 runs (87 to 98 atoms): 24 to 328 s each on 16 vCPUs (AMD EPYC).", "r²SCAN+rVV10 single point on a slab in our DFT code, with a search for lower electronic states, 2 runs (87 to 98 atoms): 135 to 210 s each on 16 vCPUs (AMD EPYC).", "optB88-vdW single point on a slab in our DFT code, with a search for lower electronic states, 2 runs (87 to 98 atoms): 43 to 77 s each on 16 vCPUs (AMD EPYC).", "RPBE single point on a slab in our DFT code, with a search for lower electronic states, 2 runs (87 to 98 atoms): 48 to 58 s each on 16 vCPUs (AMD EPYC).", "searches for saddles and their ends with a learned potential, and not DFT (98 atoms): 32 s on one shared H100.", "rev-vdW-DF2 force constants of an adsorbate by finite differences in our DFT code, 2 runs (98 atoms): 579 to 684 s each on 16 vCPUs (AMD EPYC)."]}